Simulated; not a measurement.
{"formula": "CaYAlO4", "space_group": "I4mm", "property": "electric field gradients and quadrupole couplings", "method": {"name": "r²SCAN", "program": "dft", "known_error": "In our tests on 74 crystals, 83 quadrupole couplings of various elements lay typically 10% from the measured ones, and within 25% four times in five, though small ones can be far off."}, "notes": ["The gradients are for atoms at rest. Vzz is the tensor's principal value of largest size. A coupling is the size of eQVzz/h, for the isotope's tabulated quadrupole moment Q (Stone, IAEA, INDC(NDS)-0833, 2021). A site's number counts its element's sites in the structure's order.", "The remaining notes are on the crystal's structure and ground state.", "The gap in r²SCAN is typically 20 to 30% too narrow, by our tests."], "values": {"sites": {"Ca": {"Vzz_1e21_V_per_m2": -3.13, "asymmetry": 0.0, "isotope": "43Ca", "quadrupole_coupling_size_MHz": 3.09, "highest_NQR_line_MHz": 0.661}, "Y": {"Vzz_1e21_V_per_m2": -9.73, "asymmetry": 0.0}, "Al": {"Vzz_1e21_V_per_m2": 2.09, "asymmetry": 0.0, "Vzz_axis": "along c (towards a neighbouring O)", "isotope": "27Al", "quadrupole_coupling_size_MHz": 7.41, "highest_NQR_line_MHz": 2.22}, "O1": {"Vzz_1e21_V_per_m2": 0.72, "asymmetry": 0.0, "isotope": "17O", "quadrupole_coupling_size_MHz": 0.447, "highest_NQR_line_MHz": 0.134}, "O2": {"Vzz_1e21_V_per_m2": -2.58, "asymmetry": 0.0, "isotope": "17O", "quadrupole_coupling_size_MHz": 1.6, "highest_NQR_line_MHz": 0.48}, "O3": {"Vzz_1e21_V_per_m2": 1.48, "asymmetry": 0.59, "isotope": "17O", "quadrupole_coupling_size_MHz": 0.916, "highest_NQR_line_MHz": 0.259}}}, "structure": {"cell": {"a": 3.639, "c": 11.803}, "sites": [["Ca", "2a", 0, 0, 0], ["Y", "2a", 0, 0, 0.2847], ["Al", "2a", 0, 0, 0.6378], ["O", "2a", 0, 0, 0.4735], ["O", "2a", 0, 0, 0.8108], ["O", "4b", 0, 0.5, 0.1487]], "relaxed_in": "r²SCAN", "starting_structure": "a calculated one from the Materials Project"}, "ground_state": {"method": "r²SCAN", "program": "dft", "energy_above_hull_meV_per_atom": 16, "magnetic_order": "none"}, "notes_on_the_results": {"notes": ["By Löwdin's projections, Al's p orbital along the axis of Vzz holds 0.47 electrons, and the two across it 0.47 each on average. These counts move charge from anions to cations, so they compare only between sites with like neighbours, and to about 0.03 electron. In our tests an imbalance of under 0.2 electron followed the gradient poorly."]}, "run_times": {"this_property": ["r²SCAN single point with electric field gradients (7 atoms, 512 k-points): 9 s on 4 vCPUs (AMD EPYC).", "r²SCAN single point (7 atoms, 512 k-points): 8 s on 4 vCPUs (AMD EPYC).", "Together these used 68 vCPU-seconds."]}}